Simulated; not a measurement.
{"formula": "TlBaCeBr6", "space_group": "P-31c", "property": "relaxed structure and formation energy", "method": {"name": "r²SCAN+U (U = 1 eV on Ce)", "program": "dft", "known_error": "On oxides and halides of Ce and uranium in our tests, it missed measured formation enthalpies by 0.04 eV per atom on average."}, "notes": ["A learned potential took the relaxation's first steps, and DFT finished it. No distortion of lower symmetry was looked for, except any that an order of spins or orbitals brings, so the crystal may be unstable against one.", "The values with spin–orbit coupling rest on a further run, with no atom moved and the spins started along c. All the others leave it out.", "The hull is built from a list of measured and predicted phases of these elements, in the same method. Most of those were relaxed by a learned potential and then loosely by DFT, which in a few left the potential's cell as it was.", "The energies of the metals with a U, and of O₂, F₂ and Cl₂, each have a shift that is fitted to measured formation enthalpies.", "Our list of phases has no other structure of this formula, so none was compared.", "The electrons with a U may settle in several states, and this is the lowest that a search found in this cell. The moment on Ce is the spin alone, without the orbital moment, which opposes the spin and is usually larger.", "The formation energy isn't corrected for spin–orbit coupling.", "In our tests on UO₂, CeO₂ and CeF₃, the gap in r²SCAN+U was about 1 to 3 eV too narrow (against the measured gaps in Chen and Kaltsoyannis, J. Phys. Chem. C 126, 11426, 2022; Lukens et al., Chemical Science, 2023; and Itoh et al., Journal of Luminescence, 2009).", "r²SCAN+U can choose the wrong magnetic order, or give one to a crystal that really has none."], "caution": "Some of these results are doubtful; see the notes after them.", "structure": {"cell": {"a": 8.079, "c": 13.365}, "sites": [["Tl", "2b", 0, 0, 0], ["Ba", "2c", "1/3", "2/3", 0.25], ["Ce", "2d", "2/3", "1/3", 0.25], ["Br", "12i", 0.0284, 0.3719, 0.6271]], "relaxed_in": "r²SCAN+U (U = 1 eV on Ce)", "before_relaxation": {"source": "a calculated one from the Alexandria database", "space_group": "P-31c", "cell": {"a": 8.109, "c": 13.758}, "sites": [["Tl", "2b", 0, 0, 0], ["Ba", "2c", "1/3", "2/3", 0.25], ["Ce", "2d", "2/3", "1/3", 0.25], ["Br", "12i", 0.0298, 0.3731, 0.6298]]}}, "values": {"formation_energy_eV_per_atom": -2.02, "energy_above_hull_meV_per_atom": 62, "band_gap_eV": 2.14, "gap_is_direct": true, "least_direct_gap_eV": 2.14, "density_g_per_cm3": 4.23, "volume_Å3_per_atom": 41.96, "magnetic_order": "ferromagnetic", "kind_of_order_is_decided_in_this_method": false, "net_moment_μB_per_formula_unit": 1.0, "band_gap_with_spin_orbit_eV": 2.04, "dimensions_of_bonding": 3, "is_polar": false, "nearest_neighbours_Å": {"Ce–Br": 2.93, "Ba–Br": 3.23, "Tl–Br": 3.36}, "neighbours": {"Tl": "6 Br at 3.36 Å [TlBr₆ octahedron, angles 83 to 97°]", "Ba": "6 Br at 3.23 Å [BaBr₆ octahedron, angles 77 to 96°]", "Ce": "6 Br at 2.93 Å [CeBr₆ octahedron]", "Br": "1 Ce at 2.93 Å, 1 Ba at 3.23 Å and 1 Tl at 3.36 Å"}, "lowest_mixture_of_other_formulas": [{"formula": "Tl2CeBr5", "space_group": "Pnma", "share_of_atoms": 0.444, "formation_energy_eV_per_atom": -1.652, "structure_is_from": "Alexandria"}, {"formula": "BaBr2", "space_group": "Pnma", "share_of_atoms": 0.333, "formation_energy_eV_per_atom": -2.547, "structure_is_from": "the Materials Project"}, {"formula": "CeBr3", "space_group": "P6_3/m", "share_of_atoms": 0.222, "formation_energy_eV_per_atom": -2.246, "structure_is_from": "the Materials Project"}], "energy_above_that_mixture_meV_per_atom": 62}, "notes_on_the_results": {"notes": ["Through its 6 Br, Tl shares corners with 6 Ba and 6 Ce. Through its 6 Br, Ba shares edges with 3 Ce, and corners with 6 Tl. Through its 6 Br, Ce shares edges with 3 Ba, and corners with 6 Tl.", "The formation energy is relative to hcp Tl, bcc Ba, Ce's fitted energy and solid Br₂.", "The magnetic order is undecided, since the lowest states are too close to rank with confidence. The spins lie 8.1 Å or more apart and hardly couple, so they would be paramagnetic at all but the lowest temperatures.", "Occupations of the f shells' natural orbitals, out of 1 for each spin, with U = 1 eV on Ce: Ce, majority 1.00, 0.04, 0.03 × 2, 0.01 × 3 and minority 0.02 × 3, 0.01 × 3, 0.00.", "The band gap is direct, at M. Both edges of the gap belong to the majority spin. The valence bands are as high at Γ, to within 0.01 eV."]}, "run_times": {"relaxation_and_ground_state": ["The learned potential PET-MAD, first guess at the structure, which DFT may not use (18 atoms): 15 s on 4 vCPUs (AMD EPYC).", "r²SCAN+U single point, 8 runs (18 atoms): from 15 s (12 k-points, spin-polarised, light settings) to 54 s (18 k-points, spin-polarised) on 4 vCPUs (AMD EPYC), summing to 3.5 min.", "r²SCAN+U single point, 4 runs (36 atoms, spin-polarised, light settings): from 13 s (9 k-points) to 95 s (16 k-points) on 16 vCPUs, summing to 3.5 min.", "r²SCAN+U search for the lowest filling of the orbitals, 2 runs (18 atoms, spin-polarised, light settings): 13 s (2×2×2 k-mesh) and 64 s (3 k-points) on 4 vCPUs (AMD EPYC).", "r²SCAN+U relaxation, 3 runs (18 atoms, spin-polarised): from 45 s (75 k-points, 2 steps) to 92 s (18 k-points, 6 steps) on 16 vCPUs, summing to 3.6 min.", "r²SCAN+U single point with band energies, 3 runs (18 atoms, spin-polarised): from 32 s (12 k-points, bands at 10 k-points) to 63 s (75 k-points, bands at 22 k-points) on 16 vCPUs, summing to 2.5 min.", "r²SCAN+U+SOC single point with band energies (18 atoms, 12 k-points, bands at 10 k-points): 1.8 min on 16 vCPUs (AMD EPYC).", "Together these used 3.4 vCPU-hours."]}}